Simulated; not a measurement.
{"formula": "CaAl2SiO6", "space_group": "P2_1/c", "property": "band gap", "method": {"name": "HSE06, without phonons or spin–orbit coupling, but for the values that name the coupling", "program": "dft"}, "caution": "The crystal's structure or ground state is in some doubt; see the notes after the results.", "structure": {"cell": {"a": 9.602, "b": 8.668, "c": 5.279, "beta": 105.36}, "sites": [["Ca", "4e", 0.2328, 0.0616, 0.4854], ["Al", "4e", 0.0386, 0.1527, 0.8301], ["Al", "4e", 0.2437, 0.6605, 0.4855], ["Si", "4e", 0.4634, 0.1538, 0.1881], ["O", "4e", 0.1151, 0.2268, 0.1385], ["O", "4e", 0.1172, 0.5235, 0.2942], ["O", "4e", 0.1533, 0.6696, 0.7631], ["O", "4e", 0.3616, 0.6664, 0.2261], ["O", "4e", 0.3867, 0.5105, 0.6821], ["O", "4e", 0.4041, 0.2423, 0.9033]], "relaxed_in": "r²SCAN", "starting_structure": "a calculated one from the Materials Project"}, "values": {"band_gap_eV": 6.28, "gap_type": "direct", "valence_top_at": "Γ", "conduction_bottom_at": "Γ", "least_direct_gap_eV": 6.28, "band_gap_with_spin_orbit_eV": 6.28}, "ground_state": {"method": "r²SCAN", "program": "dft", "energy_above_hull_meV_per_atom": 56, "band_gap_eV": 5.24, "magnetic_order": "none"}, "notes_on_the_results": {"notes": ["Spin–orbit coupling doesn't change the gap in r²SCAN on this structure, and so is taken not to change HSE06's.", "The remaining notes are on the crystal's structure and ground state.", "Another structure of this formula, one from the Materials Project in space group C2, lies 36 meV per atom below the crystal."], "on_the_method": {"known_error": "In our tests on 19 crystals other than halides to which it gave over 6 eV, HSE06 missed the measured gap, mostly an edge of absorption, by 0.65 eV on average, and was usually too narrow."}}, "run_times": {"this_property": ["HSE06 single point with band energies (40 atoms, 16 k-points, bands at 4 k-points): 66 s on 16 vCPUs (Intel Xeon).", "r²SCAN+SOC single point with band energies (40 atoms, 24 k-points, with a search for the band edges over many further k-points): 46 s on 16 vCPUs (Intel Xeon).", "Together these used 30 vCPU-minutes.", "Of these, the runs added for a study of the band edges with spin–orbit coupling (methods run: r²SCAN+SOC) used 12 vCPU-minutes.", "A calculation may also rest on runs that weren't added for it."]}}